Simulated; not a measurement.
{"formula": "GeTaS3", "space_group": "Pnma", "property": "orbital make-up of the electronic states", "method": {"name": "r²SCAN+rVV10, with Löwdin's projections of the states", "program": "our DFT code", "known_error": "In our tests on 61 crystals, our DFT code and VASP agreed within 0.05 eV on a centre and 1 point on a share nine times in ten, but another choice of orbitals often changes a share by 10 to 60% of itself, and typically moves a centre by 0.1 eV, or by 0.3 for an early metal's d and 0.7 for a metal's p."}, "notes": ["Our DFT code projects the states on free atoms' orbitals, made orthogonal by Löwdin's method, and our own script averages over energy, so counts and shares are approximate.", "A shell's centre is the mean energy of the middle 80% of its filled states, over all its element's atoms, and its marks are the means around their 10% and 90% points. Its count includes its share of the bonds, so a formally empty shell has one too.", "Energies are from the Fermi level, and states are counted down to −17 eV. A shell may have gaps between its marks, so its centre is a mean and needn't be a level. Weight in a distant band can pull a mark far out, and the centre too.", "Densities of states are of both spins, and are converged to about 5%, except beside narrow peaks and in dips. Those at the Fermi level are averaged over about 0.1 eV, so beside a steep edge they take in its tail.", "The rest of the states lies in shells that aren't named, such as most elements' outer s, or in no orbital, as between the atoms. Most metals' empty p shells aren't projected on, so their neighbours' counts and shares take in part of that weight.", "These states are calculated without spin–orbit coupling, which would split Ta 5d."], "values": {"filled_shells": {"Ge 4s": {"electrons_per_atom": 1.8, "centre_eV": -7.23, "lower_mark_eV": -13.3, "upper_mark_eV": -1.6}, "Ge 4p": {"electrons_per_atom": 1.9, "centre_eV": null, "lower_mark_eV": null, "upper_mark_eV": -1.4}, "Ta 5d": {"electrons_per_atom": 3.8, "centre_eV": null, "lower_mark_eV": null, "upper_mark_eV": -0.4}, "S 3p": {"electrons_per_atom": 4.4, "centre_eV": -3.96, "lower_mark_eV": -6.4, "upper_mark_eV": -1.9}}, "states_at_the_fermi_level_per_eV_per_atom": 0.31, "mean_states_per_eV_per_atom_in_ranges_from_the_fermi_level": {"−1.5 to 0 eV": 0.28, "−0.3 to 0 eV": 0.36, "0 to 0.3 eV": 0.36, "0 to 1.5 eV": 0.28}, "shares_at_the_fermi_level_percent": {"Ta 5d": 60, "S 3p": 25, "Ge 4p": 10, "Ge 4s": 2, "the rest": 4}, "states_at_the_fermi_level_per_eV_per_atom_of_its_element": {"Ge 4s": 0.033, "Ge 4p": 0.15, "Ta 5d": 0.92, "S 3p": 0.13}}, "structure": {"cell": {"a": 14.736, "b": 3.401, "c": 9.172}, "sites": [["Ge", "4c", 0.1926, 0.25, 0.133], ["Ta", "4c", 0.4419, 0.25, 0.8853], ["S", "4c", 0.1809, 0.25, 0.3958], ["S", "4c", 0.4184, 0.25, 0.6113], ["S", "4c", 0.4392, 0.25, 0.1524]], "relaxed_in": "r²SCAN+rVV10", "starting_structure": "a calculated one from the Alexandria database"}, "ground_state": {"method": "r²SCAN+rVV10", "program": "our DFT code", "energy_above_hull_meV_per_atom": 96, "magnetic_order": "none"}, "notes_on_the_results": {"notes": ["Part of Ge 4p lies far down, among the s bands, which pull its lower mark down to −14.0 eV, and can pull its centre too, which comes out at −5.14 eV, so neither is given as a value.", "Part of Ta 5d lies far down, among the s bands, which pull its lower mark down to −10.5 eV, and can pull its centre too, which comes out at −4.01 eV, so neither is given as a value.", "Within 1.5 eV of the Fermi level the density of states, per eV and atom and averaged over about 0.1 eV, is highest (0.62) at −1.45 eV. It stays above half of that from −1.63 to −1.27 eV, which reaches beyond those 1.5 eV. Within 1.5 eV of the Fermi level it is lowest (0.088) at −1.05 eV."]}, "run_times": {"this_property": ["Our DFT code, r²SCAN+rVV10 single point with density of states (20 atoms, 120 k-points, 665-point k-mesh for the density of states): 62 s on 16 vCPUs (AMD EPYC)."]}}